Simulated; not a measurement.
{"formula": "ScTiO3", "space_group": "R-3", "property": "effective masses", "method": {"name": "r²SCAN+U without spin–orbit coupling or phonons, as the bare bands' conductivity masses, averaged over each edge's carriers at 300 K", "program": "The DFT code and BoltzTraP2 26.3.1"}, "notes": ["A carrier's mass is the harmonic mean over directions.", "The distance to the next band is the least at one k-point, among the states within 0.1 eV of the edge.", "The moments are held in their order, which a real crystal may have lost at 300 K. Another order, even of nearly the same energy, can halve or double a heavy mass.", "Values are capped at 50 mₑ. A heavier mass is only rough, and the interpolation's noise can make it far too light.", "These masses can depend strongly on the U, and with the same U two codes differed by a quarter in one of our tests. Real carriers in such a crystal may hop as small polarons, which are left out.", "The remaining notes are on the crystal's structure and ground state.", "r²SCAN+U can choose the wrong magnetic order, or give one to a crystal that really has none.", "A U can give moments to a compound with one d electron that really has none, as it does the metal SrVO₃, and VO₂, whose ions really pair."], "caution": "Some of these results are doubtful; see the notes after them.", "values": {"electron_mass_mₑ": 4.9, "electron_masses_by_direction_mₑ": {"in the ab plane": 4.8, "along c": 5.2}, "electron_density_of_states_mass_mₑ": 8.5, "effective_density_of_conduction_states_at_300_K_per_cm3": 6.2e+20, "distance_to_the_next_conduction_band_of_its_spin_eV": 0.02, "hole_mass_mₑ": 14, "hole_masses_by_direction_mₑ": {"in the ab plane": 9.6, "along c": "over 50"}, "hole_density_of_states_mass_mₑ": 19, "effective_density_of_valence_states_at_300_K_per_cm3": 2e+21, "distance_to_the_next_valence_band_of_its_spin_eV": 0.01}, "structure": {"cell": {"a": 5.281, "c": 13.923}, "sites": [["Sc", "6c", 0, 0, 0.1443], ["Ti", "6c", 0, 0, 0.3501], ["O", "18f", 0.005, 0.3061, 0.2522]], "relaxed_in": "r²SCAN+U (U = 1.4 eV on Ti)", "starting_structure": "a calculated one from the Alexandria database"}, "ground_state": {"method": "r²SCAN+U", "program": "dft", "energy_above_hull_meV_per_atom": 33, "magnetic_order": "antiferromagnetic"}, "notes_on_the_results": {"notes": ["Holes: 9.56 mₑ in the ab plane and 150 along c, with a harmonic mean of 13.9. Their density-of-states mass, with all bands and valleys, is 18.5 mₑ. At the edge's own wavevector, the next band of its spin lies 0.11 eV lower. Among the states within 0.1 eV of the edge, that vertical distance falls to about 0.01 eV.", "The magnetic cell is twice as large as the crystal's primitive cell. That folds the bands, so the next band can be the same one, brought from another wavevector."], "on_the_method": {"known_error": "We have no test on magnets or on bands as narrow as its electrons' and holes', whose masses depend strongly on the functional and the U, and whose real carriers often hop as small polarons."}}, "run_times": {"this_property": ["r²SCAN+U single point with band energies, 5 runs (20 atoms, 196 k-points, spin-polarised): from 11 s (bands at 7 k-points) to 41 s (bands at 320 k-points) on 16 vCPUs (AMD EPYC), summing to 2.1 min.", "BoltzTraP2, band interpolation and Boltzmann transport (20 atoms, 14 bands, 313 irreducible k-points): 9 s on 4 vCPUs (AMD EPYC).", "Together these used 35 vCPU-minutes."]}}